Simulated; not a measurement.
{"series": "A radical breaks one of a surface atom's bonds (the etchant: F; the surface: Si(100)-(2×1), with one F on each dimer atom; the site: 1; the bond: to *Si (a back bond); the atom's end groups: F; the atom's bonds to the solid: 3; the atom that the radical attacks: the reacting one)", "what_changes": "the O atoms in its back bonds", "about": "These values are gathered from the members' own records, and the series may have further members that aren't given here. A pair of members is compared in the methods that have both. The methods disagree on it if two put it in opposite orders, each by more than any stated margin, and it's otherwise too close to tell if one is within that margin. Signs are counted likewise. A percentage is null where the mean size is within the margin. Agreement between methods doesn't show that they're right.", "quantities": [{"quantity": "the largest rise on the whole way from the reactants to the products, any desorption included, in eV", "methods_and_checks": ["Plane-wave PAW DFT on slabs in the DFT code, with no zero-point terms. A learned potential proposed the structures, r²SCAN+rVV10 converged them, and any other method is a single point on those. For five abstractions of H from silanes and germane by H or Br atoms in the gas, whose measured activation energies are 0.03 to 0.22 eV, r²SCAN+rVV10 and HSE06-D3(BJ) gave no barrier, and CCSD(T) on r²SCAN+rVV10's paths was 67% too low, so all missed our mark. The highest step of one atom's removal didn't predict the measured activation energies of eight whole etches of Si and SiO₂, and missed our mark. Three of those, all by halogens or their atoms, had a stage for which no path to a stable product was found, and the other five were off by 0.8 eV on average (about 80%). RPBE has no dispersion term, so can put a state that dispersion binds, as it does a large adsorbed molecule, far too high. The methods' agreement is therefore also counted without it. A value “on a cluster” is a hybrid's on the slab, corrected to the named method on a cluster that is cut from it, and so isn't independent of that hybrid's."], "members": [{"member": "0", "note": "No saddle was found. Its own record lists a doubt. A search for the etchant's first reaction there has a record of its own. Its path was found by leading the etchant in along one line, and a free one may react elsewhere first.", "r²SCAN+rVV10": 0.0}, {"member": "1", "note": "No saddle was found. Its own record lists a doubt. Its path was found by leading the etchant in along one line, and a free one may react elsewhere first.", "r²SCAN+rVV10": 0.0}]}, {"quantity": "the reaction energy, in eV", "methods_and_checks": ["Plane-wave PAW DFT on slabs in the DFT code, with no zero-point terms. A learned potential proposed the structures, r²SCAN+rVV10 converged them, and any other method is a single point on those. For five abstractions of H from silanes and germane by H or Br atoms in the gas, whose measured activation energies are 0.03 to 0.22 eV, r²SCAN+rVV10 and HSE06-D3(BJ) gave no barrier, and CCSD(T) on r²SCAN+rVV10's paths was 67% too low, so all missed our mark. The highest step of one atom's removal didn't predict the measured activation energies of eight whole etches of Si and SiO₂, and missed our mark. Three of those, all by halogens or their atoms, had a stage for which no path to a stable product was found, and the other five were off by 0.8 eV on average (about 80%). RPBE has no dispersion term, so can put a state that dispersion binds, as it does a large adsorbed molecule, far too high. The methods' agreement is therefore also counted without it. A value “on a cluster” is a hybrid's on the slab, corrected to the named method on a cluster that is cut from it, and so isn't independent of that hybrid's."], "members": [{"member": "0", "note": "Its own record lists a doubt. A search for the etchant's first reaction there has a record of its own.", "r²SCAN+rVV10": -3.74, "CCSD(T) on a cluster": -3.53, "HSE06-D3(BJ)": -3.48, "rev-vdW-DF2": -3.83, "RPBE": -3.32, "ωB97M-V on a cluster": -3.59}, {"member": "1", "note": "Its own record lists a doubt.", "r²SCAN+rVV10": -4.47, "CCSD(T) on a cluster": -4.34, "HSE06-D3(BJ)": -4.21, "rev-vdW-DF2": -4.52, "RPBE": -4.05, "ωB97M-V on a cluster": -4.35}], "agreement": {"margin": 0.03, "all methods but CCSD(T) on a cluster and RPBE and ωB97M-V on a cluster": {"on_each_member's_sign": {"agree": 2, "disagree": 0}, "on_each_pair's_order": {"agree": 1, "disagree": 0}}, "all methods": {"on_each_member's_sign": {"agree": 2, "disagree": 0}, "on_each_pair's_order": {"agree": 1, "disagree": 0}}, "HSE06-D3(BJ) against r²SCAN+rVV10": {"on_each_member's_sign": {"agree": 2, "disagree": 0}, "on_each_pair's_order": {"agree": 1, "disagree": 0}, "mean_difference": 0.26, "mean_absolute_difference_as_percent_of_the_mean_size": 6.3, "mean_absolute_difference_in_changes_between_members_as_percent_of_their_mean_size": 0.0}, "rev-vdW-DF2 against r²SCAN+rVV10": {"on_each_member's_sign": {"agree": 2, "disagree": 0}, "on_each_pair's_order": {"agree": 1, "disagree": 0}, "mean_difference": -0.07, "mean_absolute_difference_as_percent_of_the_mean_size": 1.7, "mean_absolute_difference_in_changes_between_members_as_percent_of_their_mean_size": 5.5}, "CCSD(T) on a cluster against r²SCAN+rVV10": {"on_each_member's_sign": {"agree": 2, "disagree": 0}, "on_each_pair's_order": {"agree": 1, "disagree": 0}, "mean_difference": 0.17, "mean_absolute_difference_as_percent_of_the_mean_size": 4.1, "mean_absolute_difference_in_changes_between_members_as_percent_of_their_mean_size": 11.0}, "RPBE against r²SCAN+rVV10": {"on_each_member's_sign": {"agree": 2, "disagree": 0}, "on_each_pair's_order": {"agree": 1, "disagree": 0}, "mean_difference": 0.42, "mean_absolute_difference_as_percent_of_the_mean_size": 10.2, "mean_absolute_difference_in_changes_between_members_as_percent_of_their_mean_size": 0.0}, "ωB97M-V on a cluster against r²SCAN+rVV10": {"on_each_member's_sign": {"agree": 2, "disagree": 0}, "on_each_pair's_order": {"agree": 1, "disagree": 0}, "mean_difference": 0.135, "mean_absolute_difference_as_percent_of_the_mean_size": 3.3, "mean_absolute_difference_in_changes_between_members_as_percent_of_their_mean_size": 4.1}}}]}